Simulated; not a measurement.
{"formula": "BaRhIrCu", "space_group": "R3m", "property": "orbital make-up of the electronic states", "method": {"name": "r²SCAN, with Löwdin's projections of the states", "program": "our DFT code", "known_error": "In our tests on 61 crystals, our DFT code and VASP agreed within 0.05 eV on a centre and 1 point on a share nine times in ten, but another choice of orbitals often changes a share by 10 to 60% of itself, and typically moves a centre by 0.1 eV, or by 0.3 for an early metal's d and 0.7 for a metal's p."}, "notes": ["Our DFT code projects the states on free atoms' orbitals, made orthogonal by Löwdin's method, and our own script averages over energy, so counts and shares are approximate.", "A shell's centre is the mean energy of the middle 80% of its filled states, over all its element's atoms, and its marks are the means around their 10% and 90% points. Its count includes its share of the bonds, so a formally empty shell has one too.", "Energies are from the Fermi level, and states are counted down to −12 eV, or −17 for Ba 5p. A shell may have gaps between its marks, so its centre is a mean and needn't be a level. Weight in a distant band can pull a mark far out, and the centre too.", "Densities of states are of both spins, and are converged to about 5%, except beside narrow peaks and in dips. Those at the Fermi level are averaged over about 0.1 eV, so beside a steep edge they take in its tail.", "The rest of the states lies in shells that aren't named, such as most elements' outer s, or in no orbital, as between the atoms. Most metals' empty p shells aren't projected on, so their neighbours' counts and shares take in part of that weight.", "The empty d shell of Ba is projected on for the shares, and not for the counts.", "The d shell of Ba is wide enough to take in part of the neighbours' states, so its weight at the Fermi level can be too high.", "These states are calculated without spin–orbit coupling, which would split Ba 5p and Ir 5d.", "The remaining notes are on the crystal's structure and ground state.", "The magnetic orders were compared without spin–orbit coupling, which is strong on Rh and Ir, and can change which is lowest.", "r²SCAN can give a metal moments that are too large, or that the real one lacks, and can choose the wrong order."], "caution": "The crystal's structure or ground state is in some doubt; see the notes after the results.", "values": {"filled_shells": {"Ba 5p": {"electrons_per_atom": 6.0, "centre_eV": -13.61, "lower_mark_eV": -13.8, "upper_mark_eV": -13.4}, "Rh 4d": {"electrons_per_atom": 8.4, "centre_eV": -2.8, "lower_mark_eV": -5.0, "upper_mark_eV": -0.9}, "Ir 5d": {"electrons_per_atom": 8.1, "centre_eV": -2.67, "lower_mark_eV": -5.0, "upper_mark_eV": -0.8}, "Cu 3d": {"electrons_per_atom": 9.7, "centre_eV": -2.9, "lower_mark_eV": -4.3, "upper_mark_eV": -1.7}}, "states_at_the_fermi_level_per_eV_per_atom": 0.63, "mean_states_per_eV_per_atom_in_ranges_from_the_fermi_level": {"−1.5 to 0 eV": 0.94, "−0.3 to 0 eV": 0.45, "0 to 0.3 eV": 0.77, "0 to 1.5 eV": 0.6}, "shares_at_the_fermi_level_percent": {"Ir 5d": 42, "Rh 4d": 34, "Cu 3d": 8, "Ba 5d": 5, "the rest": 11}, "states_at_the_fermi_level_per_eV_per_atom_of_its_element": {"Ba 5d": 0.13, "Rh 4d": 0.85, "Ir 5d": 1.06, "Cu 3d": 0.19}}, "structure": {"cell": {"a": 4.362, "c": 16.522}, "sites": [["Ba", "3a", 0, 0, 0], ["Rh", "3a", 0, 0, 0.1837], ["Ir", "3a", 0, 0, 0.5089], ["Cu", "3a", 0, 0, 0.8163]], "relaxed_in": "r²SCAN", "starting_structure": "a calculated one from the Alexandria database"}, "ground_state": {"method": "r²SCAN", "program": "our DFT code", "energy_above_hull_meV_per_atom": 36, "magnetic_order": "ferromagnetic", "kind_of_order_is_decided_in_this_method": false}, "notes_on_the_results": {"notes": ["Within 1.5 eV of the Fermi level the density of states, per eV and atom and averaged over about 0.1 eV, is highest (1.91) at −1.40 eV. Within 1.5 eV of the Fermi level it is lowest (0.34) at −0.25 eV.", "The remaining notes are on the crystal's structure and ground state.", "The magnetic order is undecided, since the lowest states are too close to rank with confidence."]}, "run_times": {"this_property": ["Our DFT code, r²SCAN single point with density of states, 2 runs (4 atoms, 10×10×10 k-mesh, 18×18×18 k-mesh for the density of states, spin-polarised): 51 to 62 s each on 16 vCPUs (AMD EPYC).", "Of these, the runs added for the analysis of the shells (methods run: r²SCAN) used 17 vCPU-minutes.", "Of these, the runs added for the analysis of the Fermi level (methods run: r²SCAN) used 14 vCPU-minutes.", "A calculation may also rest on runs that weren't added for it."]}}